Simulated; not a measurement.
{"formula": "K2ScNpTe4", "space_group": "P2/m", "property": "magnetic ground state among collinear orders", "method": {"name": "r²SCAN+rVV10", "program": "dft", "known_error": "On compounds of Ce, Yb and the actinides in our tests, it told rightly whether a magnet has a net moment or is an antiferromagnet in 29 of 41, and gave moments to 30 of 43 that have no magnetic order."}, "notes": ["The moments are spins alone, and a site's is that within a sphere whose radius is about 0.4 of its atom's shortest bond.", "A label such as Te2 counts that element's sites, in the structure's order.", "A partly filled 5f shell has several states in r²SCAN, and a calculation can end in one that is up to 0.1 eV per atom above the lowest, with another gap and another ranking of the magnetic orders.", "The moments on neptunium are the spins alone, without the orbital moment, which opposes the spin and is usually as large or larger. The real moments on neptunium, and their order, may be quite different, or they may vanish.", "The fillings of the 5f orbitals in these states weren't compared, so some of the difference between them may not be a coupling of the spins.", "Spin–orbit coupling, which is left out, splits the 5f bands of neptunium, and may change the band gap markedly.", "With moments on an open 5f shell, the gap in r²SCAN+rVV10 was typically one to two thirds of HSE06's in our tests, both without spin–orbit coupling, which may narrow them."], "caution": "Some of these results are doubtful; see the notes after them.", "structure": {"cell": {"a": 7.683, "b": 4.433, "c": 8.483, "beta": 107.55}, "sites": [["K", "1a", 0, 0, 0], ["K", "1e", 0.5, 0.5, 0], ["Sc", "1f", 0, 0.5, 0.5], ["Np", "1g", 0.5, 0, 0.5], ["Te", "2m", 0.22, 0, 0.7046], ["Te", "2n", 0.2468, 0.5, 0.2879]], "relaxed_in": "r²SCAN+rVV10", "starting_structure": "a calculated one from the Alexandria database"}, "values": {"magnetic_order": "antiferromagnetic", "kind_of_order_is_decided_in_this_method": true, "net_moment_μB_per_formula_unit": 0.0, "site_moments_μB": {"Np": [3.82, -3.82], "Te2": [0.03, -0.03]}, "list_of_orders": [{"order": "the ground state's order (spins opposed in none of the Np–Np pairs at 4.44 Å, all at 7.68 Å and all at 8.46 Å)", "energy_meV_per_magnetic_atom": -201}, {"order": "spins opposed in none of the Np–Np pairs at 4.44 Å, all at 7.68 Å and none at 8.46 Å", "energy_meV_per_magnetic_atom": -199}, {"order": "spins opposed in all of the Np–Np pairs at 4.44 Å, none at 7.68 Å and all at 8.46 Å", "energy_meV_per_magnetic_atom": -196}, {"order": "spins opposed in all of the Np–Np pairs at 4.44 Å, none at 7.68 Å and none at 8.46 Å", "energy_meV_per_magnetic_atom": -196}, {"order": "parallel spins", "energy_meV_per_magnetic_atom": 0}]}, "ground_state": {"method": "r²SCAN+rVV10", "program": "dft", "energy_above_hull_meV_per_atom": 0}, "notes_on_the_results": {"notes": ["By their coarse meshes of k-points, the list's energies can be several meV off.", "Spins are parallel out to 4.43 Å, and opposed in all of the Np–Np pairs at 7.68 Å and in all at 8.48 Å. The spins form alternating (1 0 −1) layers, 6.5 Å apart.", "This is the lowest state found from eight collinear starts. The list's distances and energies, per Np, are from rougher runs with fewer k-points, on the structure relaxed from parallel spins. With the two compared states relaxed and with the full k-points, this state lies 200 meV per Np below parallel spins. The list leaves out further states, from −196 up. In the list, the state at 0 is a metal.", "Its bands and formation energy have no values with spin–orbit coupling, since the further runs for that didn't find the crystal's gap again, even without the coupling.", "The sizes of their spin moments in μB with the coupling, and in brackets without it, are: Np 3.67 (3.82)."]}}